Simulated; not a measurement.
{"formula": "Ca2BiO2(AsO4)", "space_group": "Cmc2_1", "property": "point defect", "of": {"defect": "Bi vacancy"}, "method": {"name": "r²SCAN supercell at one k-point, searched from several starting structures in PBEsol, corrected for its size, and set against HSE06's band edges", "program": "VASP 6.6.1, with our DFT code for the band edges and the permittivity, and pydefect 0.10.1 for the correction", "known_error": "This sort of defect wasn't checked systematically, but donors' levels deeper than 0.1 eV were 0.4 eV from measured ones on average, and anion vacancies' 0.6 eV; formation energies were 0.5 eV off for Schottky and Frenkel pairs, nearly all in halides, and a like calculation of neutral oxygen vacancies was 0.8 eV off."}, "notes": ["Charges from +3 to −3 were calculated, in a supercell of 80 atoms whose images lie 10.5 Å apart. There, at one mean-value k-point, away from Γ, VASP relaxed 55 defect structures with PBEsol, and then, with r²SCAN, the best at each charge that the defect held. A relaxation stops, often at its first step in the second functional, once it is predicted to gain under 4 meV more in the first or 8 meV in the second, and that gain is counted. One that runs out of steps may have up to 50 meV left. The size correction (after Kumagai and Oba) uses a static permittivity of 9.8 to 14.9 by axis.", "The band edges are HSE06's, by our DFT code, 4.5 eV apart. Aligned by the mean electrostatic potential, HSE06's valence-band top lies 0.47 eV below r²SCAN's, and its conduction-band bottom 0.28 eV above r²SCAN's, whose gap is 3.78 eV with the supercell's settings. These values leave out spin–orbit coupling, which narrows the ground state's gap by 0.35 eV. Unless it is said below, a deep level stays put while those edges move, so its depth changes by that edge's shift.", "Only the nearest neighbours are listed, so longer bonds may be left out.", "The remaining notes are on the crystal's structure and ground state.", "With spin–orbit coupling a gap in r²SCAN is usually too narrow, so it needn't be nearer the real one than the gap without."], "caution": "Some of these results are doubtful; see the notes after them.", "structure": {"cell": {"a": 8.872, "b": 11.927, "c": 5.553}, "sites": [["Ca", "8b", 0.1973, 0.1061, 0], ["Bi", "4a", 0, 0.4099, 0.0096], ["As", "4a", 0, 0.1821, 0.4561], ["O", "4a", 0, 0.0522, 0.3276], ["O", "4a", 0, 0.1823, 0.7599], ["O", "8b", 0.1523, 0.4977, 0.7498], ["O", "8b", 0.1566, 0.2447, 0.344]], "relaxed_in": "r²SCAN", "starting_structure": "a measured one from the Crystallography Open Database"}, "values": {"stable_charges": null, "transition_levels": null, "formation_energy_with_fermi_level_at_valence_band_top_eV": null, "formation_energy_with_fermi_level_in_mid_gap_eV": null}, "ground_state": {"method": "r²SCAN", "program": "our DFT code", "energy_above_hull_meV_per_atom": 0, "magnetic_order": "none"}, "notes_on_the_results": {"notes": ["The defect's levels aren't settled, since at a charge of +3 a run didn't finish or didn't settle.", "The study goes on without counting those runs of the defect, so none of the numbers below is settled. As the Fermi level rises through the gap, the defect's charge goes from +2 to +1, then −2, then −3. (+2/+1) lies 0.53 eV above the valence-band top and 4.00 eV below the conduction-band bottom. (+1/−2) isn't settled: it comes out 1.29 eV above the valence-band top and 3.23 eV below the conduction-band bottom, but would move towards the trapped hole's level by as much as that one is too deep, divided by its change of charge. The crossing (+1/−3) doesn't depend on that, and lies 1.61 eV above the valence-band top. (−2/−3) lies 2.56 eV above the valence-band top and 1.97 eV below the conduction-band bottom: its hole traps itself on a single O (one with 1 Bi and 2 Ca neighbours). That comes from the closed shell's own orbital, counted from the band edge, which avoids the self-interaction that spreads such a carrier. This level moves with that edge, so HSE06's shift is no part of its depth.", "At a charge of −3, its 4 nearest O (at first 2.20 to 2.24 Å away) move about 0.25 Å outwards. At a charge of +1, one O atom nearby moves 2.6 Å, into the empty site, and then has 1 O at 1.46 Å, while one other O atom moves 1.6 Å towards the site, and 3 atoms have between them formed 2 O–O bonds of 1.46 Å. At a charge of +2, with one unpaired electron and 91% of the atoms' spin on three O, one O atom nearby moves 2.7 Å, into the empty site, and then has 1 O at 1.36 Å, while one other O atom moves 1.6 Å towards the site, and 3 atoms have between them formed 2 O–O bonds of 1.36 Å. At a charge of −2 the defect has the trapped hole. 78% of its orbital is on one O. The O's bond to Bi, of 2.10 Å, lengthens by 0.15 Å, and its 2 bonds to Ca, of 2.16 Å, lengthen by between 0.10 and 0.14 Å.", "Formation energy, not settled: 3.04 eV with the Fermi level in mid-gap (3.16 eV at the valence-band top and −3.46 eV at the conduction-band bottom), under the conditions of growth that favour the defect most, with a chemical potential, counted from the element at 0 K, of −1.97 eV for Bi, in equilibrium with O₂ gas at 1000 K and 1 bar, solid Ca₃(AsO₄)₂ from the Materials Project and solid CaO from the Materials Project. Under the conditions that favour it least, it costs 1.97 eV more. Where the energy is below zero, the defect would form until it had moved the Fermi level.", "At a charge of −2 the defect can capture an electron from the conduction-band bottom, which frees 1.97 eV. Its luminescence isn't settled, since its levels aren't, so these numbers are only for information. The atoms then move, by 3.1 amu^½ Å in mass-weighted distance, and give 1.03 eV to phonons, so the emission peaks at 0.94 eV. Of that relaxation, 0.32 eV is the correction for the cell's size, mostly for the ions' polarisation beyond it. The motion and its forces are only those within the cell. By the forces that set off that motion, the phonons' mean energy is 46 meV, and so the Huang–Rhys factor is 22. That makes the band 0.51 eV wide at half its height in the cold, and 0.61 eV at 300 K. The two states' parabolas cross 0.21 eV up, which is the classical barrier to capture without light. Any error in HSE06's gap passes into these energies.", "At a charge of +3 and +2 at least one starting structure didn't settle, or rearranged the whole cell, and is left out. At a charge of −1 or above, the vacancy's holes can bond the anions around it in many ways. So further starting structures brought those anions together, or moved one towards the empty site. The most promising new structures, if any, were also relaxed in r²SCAN, and count where it finds them clearly lower. A still lower one isn't ruled out.", "The remaining notes are on the crystal's structure and ground state.", "Without spin–orbit coupling, a wide gap in r²SCAN of an oxide of Bi is typically within about 10% of the measured edge of absorption."]}, "run_times": {"this_property": ["Our DFT code, r²SCAN single point (20 atoms, 36 k-points): 14 s on 4 vCPUs (AMD EPYC).", "Our DFT code, HSE06 single point with band energies (20 atoms, 36 k-points, bands at 2 k-points): 82 s on 16 vCPUs (AMD EPYC).", "Our DFT code, r²SCAN single point with band energies (20 atoms, 64 k-points, bands at 4 k-points): 23 s on 4 vCPUs (AMD EPYC).", "Our DFT code, r²SCAN DFPT Γ-point phonons, permittivity and Born charges with their ground state (20 atoms, 36 k-points, further k-points of its own for the field's response): 98 s on 4 vCPUs (AMD EPYC 9R45).", "pydefect, finite-size charge corrections, 73 runs: 2 to 7 s each on 4 vCPUs, summing to 3.4 min.", "Its runs, timed or not, include those on the perfect crystal, and any on an element, but not those behind its hull of competing phases."]}}